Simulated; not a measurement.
{"step": "Mo((CH3)3CN)2(N(CH3)2)2* → Mo(CH3C(CH2)(CH3)N)((CH3)3CN)(N(CH3)2)2* + H*", "covered_by": "(CH3)3CN*, 4 in the cell, or 2.3 a nm²", "face": "Mo(110)", "about": "Part of a network of reactions for the thermal atomic layer deposition of Mo on itself. The slab was cut from the crystal at rev-vdW-DF2's lattice (a = 3.149 Å), and is 6.7 Å thick, with its lowest 50% of atoms held. In rev-vdW-DF2's tests of this slab with Cl, CO and an adatom, a finer k-mesh than the energies' moved an energy of adsorption by up to 0.03 eV (1.5%), a wider cell (where the site was the same) by 0.02 eV (0.8%), and more held layers by 0.02 eV (0.9%), where the percentages are of those energies' mean size. ", "method": "Plane-wave PAW DFT in our DFT code. rev-vdW-DF2 made the structures and vibrations, from starts that learned potentials proposed, and r²SCAN+rVV10, optB88-vdW and RPBE are single points on those structures. optB88-vdW is close kin to rev-vdW-DF2, so their agreement shows little. RPBE has no dispersion, so it binds large fragments too weakly, to the slab and to each other. A star marks what is adsorbed. Energies are electronic, with no zero-point energy unless they say so. PET-MAD ran with D3 dispersion. The slab is Mo100, with its lowest 50 atoms held, in a cell of 1.75 nm² by 27.5 Å, with a dipole correction. Its k-mesh is 2×2 shifted for structures and 3×3 for energies, which are extrapolated from a Gaussian smearing of 0.2 eV. Each energy had a search for lower electronic states. rev-vdW-DF2's also tested for a magnet, and the other methods have spin only where it found one. In a bond or a structure the slab's atoms are marked (s) and the layer's (l), and z is from the slab's highest atom under the layer alone. Atoms count as bonded within 1.22 times the sum of their covalent radii plus 0.1 Å, and hollows of different stacking aren't told apart. Wavenumbers are with the slab held still, so by the reduced mass the stretch of a bond to one of its atoms is too low, by up to about half where that atom is much the lighter. The layer is held still too, so the stretch of a heavy atom's bond to one of its light atoms can be several times too low. The layer's copies are spectators, and whatever the equation names is added to them. Every structure has that same count, which stay whole on the slab but are arranged anew, and its energy is taken against the layer alone, as its own search arranged it, which needn't be the lowest way. What is added can squeeze the spectators into the rest of a small cell, which can cost more than on a wide face at this coverage. Only a metal atom that is added, bare or in a complex, may bond to spectators, and not if one of its ligands is their like. Any other bond to one counts as another species, and so as another step. Whether such a layer would form, or last at a process's temperature, isn't tested here. Each reactant and product is at its lowest found, in a cell of its own with the whole layer. But Mo((CH3)3CN)2(N(CH3)2)2* was sought by landing the free molecule, so a lower form may lie behind a barrier. A path may pass through such a form, and the values still count from the given one.", "the_layer_alone_in_rev-vdW-DF2": {"copies_by_their_bonds": {"N to 3 Mo": 4}}, "search": "The learned potential PET-MAD began 18 scans and 40 guesses with the bonds half made, tried tops in 112 further arrangements of the spectators, and refined the lowest. DFT tried 3 of its lowest paths, and a lower one may exist. Moves between sites, of the spectators too, are taken to be faster than the step.", "known_errors": ["Against 15 barriers of small molecules on Ru, Rh, Ir and NiAl, derived from measurements (three are those of functionals that match molecular beams, one of them RPBE), the mean absolute error was 0.41 eV (46% of the mean size) in rev-vdW-DF2, 0.50 (55%) in r²SCAN+rVV10, 0.35 (39%) in optB88-vdW and 0.16 (18%) in RPBE. On average rev-vdW-DF2 put the 7 from the gas 0.56 eV (77%) too low, the 5 splittings on the surface 0.29 eV (31%) too low and the 3 recombinations 0.28 eV (22%) too high. In rev-vdW-DF2, 29 differences between them of over 0.2 eV (0.87 on average) were 58% off, and 86% had the right sign. So rev-vdW-DF2 missed our pass mark (0.2 eV and 25%, with differences under 50% off and 85% right in sign). RPBE met it. Trends between faces are barely tested. No measured case had a halogen, a precursor or a large ligand, or was on Mo or a silicide.", "In all 26 whole reactions that were checked against tabulated enthalpies (of metal halides, carbonyls and RuO₄), all four methods put the way from the gaseous precursor to the film too far uphill, by a mean 1.6 to 1.9 eV a molecule (47% to 57% of the mean size). Their spread doesn't show this error, and how it's shared among the steps is unknown.", "That check is of clean faces. Among spectators only two values were checked, water's binding among O on Ru and CO's barrier to burning among O on Rh (with 0.44 of a layer, against the measured 0.5), and the mean absolute error was 0.18 eV (20% of the mean size) in rev-vdW-DF2, 0.33 (37%) in r²SCAN+rVV10, 0.18 (21%) in optB88-vdW and 0.27 (30%) in RPBE. These are too few for a pass.", "A lower arrangement may exist. A fragment that is no step's reactant has seldom had such a start.", "Of 161 random states and tops on covered faces, a search twice as long from another seed found one lower by over 0.1 eV for 29 (18%), by 1.12 eV at most, and only a higher one for 25. It found one for 1 of the 2 that had none.", "In 14 random cases with no spin in the narrower cells, VASP's r²SCAN+rVV10 gave the saddles' heights over their two ends within 0.008 eV of this program's on average (1.0% of their mean size), and 0.04 eV at worst."], "outcome": "The top is a saddle that was converged on DFT's forces, with a negative curvature along its mode. DFT relaxations from its two sides gave the structures before and after it. Those could stop at 0.05 eV/Å, so either may be a shelf and no true minimum.", "top_above_the_reactants_eV": {"covered": {"rev-vdW-DF2": 0.72, "r²SCAN+rVV10": 0.75, "optB88-vdW": 0.87, "RPBE": 1.13, "range": "0.41 eV, 47% of their mean size (0.15 eV without RPBE)"}, "clean": {"rev-vdW-DF2": 0.76, "r²SCAN+rVV10": 0.8, "optB88-vdW": 0.86, "RPBE": 0.95}}, "top_above_the_free_molecule_eV": {"covered": {"rev-vdW-DF2": -1.07, "r²SCAN+rVV10": -1.57, "optB88-vdW": -1.09, "RPBE": 4.75, "range": "6.32 eV, 298% of their mean size (0.50 eV without RPBE)", "signs": "differ, but only by RPBE's"}, "clean": {"rev-vdW-DF2": -3.92, "r²SCAN+rVV10": -4.48, "optB88-vdW": -3.82, "RPBE": 0.51}}, "rise_of_the_top_from_the_clean_face_eV": {"rev-vdW-DF2": 2.85, "r²SCAN+rVV10": 2.9, "optB88-vdW": 2.73, "RPBE": 4.24, "range": "1.51 eV, 47% of their mean size (0.17 eV without RPBE)", "signs": "agree"}, "entrance": {"about": "A rough estimate of what it costs to get through the layer. PET-MAD pressed the molecule through the layer onto the slab and lifted it off in several ways, and DFT relaxed only the highest point of the lowest one or two, with the height of its centre held and springs that keep its bonds from stretching far, which can raise it. A point whose layer then moved by over 0.8 Å is passed over, so the easiest way in may be lower. It lay 2.1 Å from the slab. That is no saddle, it includes any rearranging of the layer, and the factor has no entropy. In rev-vdW-DF2 it takes 0.8 eV/Å to hold it there, so it's on a steep slope, and the top lies elsewhere. The layer moved by up to 0.5 Å in that relaxation, so a point further in may lie higher.", "above_the_free_molecule_eV": {"r²SCAN+rVV10": 0.1, "optB88-vdW": 0.39, "RPBE": 5.86, "signs": "agree"}, "°C": [200, 300, 400], "log10_Boltzmann_factor": {"rev-vdW-DF2": [-6.2, -5.1, -4.3], "r²SCAN+rVV10": [-1.1, -0.9, -0.7], "optB88-vdW": [-4.1, -3.4, -2.9], "RPBE": [-62.4, -51.5, -43.9], "range": [61.3, 50.6, 43.2], "range_without_RPBE": [5.1, 4.2, 3.6]}}, "rates": {"about": "By transition-state theory, at kT/h over the highest in free energy of the top and the two sides, with no tunnelling, diffusion or count of equivalent paths. Where two fragments meet, a constant is per site, and is to be multiplied by both coverages. The adsorbate's atoms vibrate harmonically on a rigid slab, with imaginary modes and those under 50 cm⁻¹ raised to that, which understates the entropy of what is loosely bound. They leave out the layer's own vibrations and the entropy of its arrangements. The products apart have no energy here, so no rise to them is counted.", "°C": [200, 300, 400], "forward": {"rev-vdW-DF2_zero_point_change_to_the_top_eV": -0.22, "rev-vdW-DF2_prefactor_over_the_top_at_300_°C_per_s": "8.0e+12", "log10_rate_constant_per_s": {"rev-vdW-DF2": [7.5, 8.6, 9.3], "r²SCAN+rVV10": [7.1, 8.2, 9.0], "optB88-vdW": [5.9, 7.2, 8.1], "RPBE": [3.1, 4.9, 6.2], "range": [4.4, 3.7, 3.1], "range_without_RPBE": [1.6, 1.4, 1.2]}}, "from_the_gas": {"about": "Of an ideal gas that is trapped at every collision, and then either leaves or takes this step, on 15 sites a nm². It assumes a free way to where the path begins, which may be a ready hole in the layer, so the real chance may be orders of magnitude lower, as by the entrance's factor.", "collisions_per_site_and_s_at_10_Pa": [4500.0, 4100.0, 3700.0], "log10_chance_per_collision_if_the_way_in_is_free": {"rev-vdW-DF2": [0.0, -0.8, -2.3], "r²SCAN+rVV10": [0.0, 0.0, 0.0], "optB88-vdW": [0.0, -0.6, -2.1], "RPBE": [-60.4, -51.8, -45.8], "range": [60.4, 51.8, 45.8], "range_without_RPBE": [0.0, 0.8, 2.3]}}}, "in_rev-vdW-DF2": {"apart": {"Mo((CH3)3CN)2(N(CH3)2)2*": "Mo to 3 Mo; N to 1 Mo (×3); H to 1 Mo"}, "along_the_path": {"before": {"eV_against_the_top_on_the_structures_mesh": -0.56, "parting_C21–H24_Å": 1.12, "bonded": "Mo to 4 Mo; N to 1 Mo (×3); C to 1 Mo (×2)"}, "top": {"eV_against_the_top_on_the_structures_mesh": 0.0, "parting_C21–H24_Å": 1.55, "bonded": "Mo to 4 Mo; C to 1 Mo (×3); H to 1 Mo; N to 1 Mo (×3)"}, "after": {"eV_against_the_top_on_the_structures_mesh": -0.54, "parting_C21–H24_Å": 2.33, "bonded": "Mo to 4 Mo; C to 1 Mo (×3); H to 3 Mo; N to 1 Mo (×3)"}}, "at_the_top": {"bonds_to_the_slab_Å": {"Mo1–Mo(s)": [2.82, 2.85, 2.94, 3.41], "C21–Mo(s)": [2.37], "H24–Mo(s)": [1.84], "N29–Mo(s)": [2.02], "N34–Mo(s)": [2.21], "C35–Mo(s)": [2.63], "C39–Mo(s)": [2.65], "N43–Mo(s)": [2.21]}, "own_bonds_Å": {"C2–C6": 1.53, "C6–C7": 1.54, "C6–C11": 1.54, "Mo1–N15": 1.79, "C6–N15": 1.45, "C16–C20": 1.53, "C20–C21": 1.53, "C20–C25": 1.54, "Mo1–N29": 1.97, "C20–N29": 1.48, "Mo1–N34": 2.17, "C30–N34": 1.46, "N34–C35": 1.45, "Mo1–N43": 2.19, "C39–N43": 1.44, "N43–C44": 1.46}, "bader_charge_e": -1.47, "bader_charges_e": {"Mo1": 1.55, "C2": 0.03, "C6": 0.4, "C7": 0.03, "C11": 0.03, "N15": -1.06, "C16": 0.02, "C20": 0.36, "C21": -0.23, "C25": 0.01, "N29": -1.1, "C30": 0.3, "N34": -1.11, "C35": 0.24, "C39": 0.27, "N43": -1.11, "C44": 0.29}, "work_function_eV": {"the_layer_alone": 3.71, "with_it": 3.21}, "wavenumbers_cm-1": "1110i 52 63 73 91 97 107 116 127 141 161 162 178 181 186 197 202 210 218 227 246 254 256 260 267 276 287 292 301 303 311 334 335 344 355 375 380 421 427 437 453 488 495 502 512 525 536 549 565 620 706 785 808 889 891 898 906 930 931 938 943 952 1000 1006 1008 1009 1014 1038 1045 1058 1085 1090 1094 1127 1135 1137 1171 1179 1180 1183 1187 1187 1193 1319 1324 1327 1331 1335 1347 1363 1364 1369 1390 1394 1397 1398 1401 1410 1413 1414 1415 1420 1424 1428 1433 1435 1439 1444 1445 1452 1461 1594 2490 2602 2650 2801 2816 2841 2859 2879 2883 2889 2903 2938 2940 2946 2951 2974 2987 3006 3007 3014 3023 3024 3029 3030 3033 3043 3044 3058 3064", "to_the_nearest_spectators_Å": ["H46–H(l) 1.85", "H22–H(l) 1.93", "H23–H(l) 1.95"], "structure_Å": "Mo1 0.00 0.00 2.39; C2 -1.77 1.96 5.54; H3 -2.04 2.13 6.60; H4 -2.68 1.81 4.96; H5 -1.26 2.86 5.17; C6 -0.85 0.73 5.42; C7 0.46 1.01 6.18; H8 1.12 0.13 6.18; H9 0.24 1.26 7.23; H10 1.00 1.85 5.73; C11 -1.55 -0.49 6.06; H12 -0.96 -1.40 5.90; H13 -2.55 -0.64 5.61; H14 -1.68 -0.33 7.14; N15 -0.56 0.45 4.03; C16 3.66 -1.40 3.41; H17 4.24 -1.17 2.49; H18 4.28 -2.07 4.02; H19 3.50 -0.46 3.97; C20 2.33 -2.07 3.07; C21 2.60 -3.40 2.38; H22 1.68 -4.01 2.31; H23 3.31 -3.99 2.97; H24 3.64 -2.98 1.31; C25 1.62 -2.31 4.42; H26 2.27 -2.92 5.07; H27 0.67 -2.83 4.30; H28 1.43 -1.35 4.92; N29 1.54 -1.21 2.16; C30 0.84 2.92 2.86; H31 1.07 2.91 3.94; H32 -0.24 3.01 2.72; H33 1.34 3.82 2.42; N34 1.33 1.71 2.21; C35 2.75 1.63 2.45; H36 3.01 1.66 3.53; H37 3.29 2.52 2.00; H38 3.16 0.68 2.05; C39 -0.92 -3.10 2.37; H40 0.14 -3.23 2.07; H41 -1.58 -3.81 1.78; H42 -1.01 -3.45 3.42; N43 -1.32 -1.73 2.18; C44 -2.64 -1.57 2.77; H45 -2.65 -1.92 3.83; H46 -2.95 -0.52 2.74; H47 -3.39 -2.20 2.22; Mo(s) -2.00 1.41 0.02; Mo(s) -1.20 -1.12 0.06; Mo(s) 0.69 1.50 0.10; Mo(s) 1.54 -1.10 0.14; Mo(s) 2.52 -3.67 0.03; Mo(s) 3.48 1.46 -0.07; Mo(s) -0.23 -3.78 -0.10; H(l) -4.04 0.96 2.93; H(l) 1.47 -5.42 3.61; H(l) 4.98 -4.70 2.25"}}, "notes": ["In RPBE the reactant lies above the free molecule at this structure, so barriers and rates from that state mean little there."], "run_times": ["a search for a fragment's layers with the learned potential PET-MAD (226 atoms): 4,236 s on 16 vCPUs (AMD EPYC).", "anneals by molecular dynamics, and relaxations with a learned potential, and not DFT (156 atoms): 129 s on one shared H100.", "relaxations with a learned potential, and not DFT (156 atoms): 2 s on one shared H100.", "rev-vdW-DF2 relaxation of a slab in our DFT code, 4 runs (156 atoms): 178 to 287 s each on 16 vCPUs (AMD EPYC).", "a run of our DFT code that needed more memory, 2 runs (156 atoms): 284 to 711 s each on 16 vCPUs (AMD EPYC, Intel Xeon).", "rev-vdW-DF2 single point on a slab in our DFT code, with a search for lower electronic states, 3 runs (156 to 203 atoms): 275 to 396 s each on 32 vCPUs (AMD EPYC, Intel Xeon).", "a search for a fragment's poses with the learned potential PET-MAD (147 atoms): 1,526 s on 16 vCPUs (AMD EPYC).", "a search for a step's saddles with the learned potential PET-MAD, 2 runs (147 to 203 atoms): 1,020 to 2,730 s each on 16 vCPUs (AMD EPYC).", "a search for a fragment's poses among spectators with the learned potential PET-MAD (203 atoms): 2,500 s on 16 vCPUs (AMD EPYC).", "rev-vdW-DF2 search for a saddle and its ends in our DFT code, with the learned potential PET-MAD choosing the steps (203 atoms): 2,856 s on 16 vCPUs (AMD EPYC).", "r²SCAN+rVV10 single point on a slab in our DFT code, with a search for lower electronic states (156 atoms): 399 s on 16 vCPUs (AMD EPYC).", "optB88-vdW single point on a slab in our DFT code, with a search for lower electronic states (156 atoms): 196 s on 16 vCPUs (AMD EPYC).", "RPBE single point on a slab in our DFT code, with a search for lower electronic states (156 atoms): 114 s on 16 vCPUs (AMD EPYC).", "rev-vdW-DF2 single point on a slab in our DFT code, with a search for lower electronic states (156 atoms): 71 s on 16 vCPUs (AMD EPYC).", "r²SCAN+rVV10 single point on a slab in our DFT code, with a search for lower electronic states (203 atoms): 1,323 s on 32 vCPUs (Intel Xeon).", "optB88-vdW single point on a slab in our DFT code, with a search for lower electronic states (203 atoms): 287 s on 32 vCPUs (Intel Xeon).", "RPBE single point on a slab in our DFT code, with a search for lower electronic states (203 atoms): 99 s on 32 vCPUs (AMD EPYC).", "rev-vdW-DF2 force constants of an adsorbate by finite differences in our DFT code, 8 runs (203 atoms): 1,586 to 4,644 s each on 16 vCPUs (AMD EPYC, Intel Xeon)."]}